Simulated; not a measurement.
{"formula": "Cd2TeSe", "space_group": "R3m", "property": "band gap", "method": {"name": "HSE06, without phonons or spin–orbit coupling, but for the values that name the coupling", "program": "dft", "known_error": "In our tests on 150 semiconductors to which it gave 1 to 4 eV, HSE06 missed the measured gap by 0.3 eV on average, and was up to about 1 eV too narrow in ionic ones."}, "notes": ["The change that spin–orbit coupling makes to the gap is from HSE06 made self-consistent with it.", "In our tests on 16 gaps under 4 eV, HSE06 with the coupling was 0.2 eV narrower than measured on average, and it can be 1 eV narrower in an ionic crystal."], "values": {"band_gap_eV": 1.06, "gap_type": "direct", "valence_top_at": "Γ", "conduction_bottom_at": "Γ", "least_direct_gap_eV": 1.06, "band_gap_with_spin_orbit_eV": 0.77, "least_direct_gap_with_spin_orbit_eV": 0.77}, "structure": {"cell": {"a": 4.462, "c": 21.862}, "sites": [["Cd", "3a", 0, 0, 0], ["Cd", "3a", 0, 0, 0.4894], ["Te", "3a", 0, 0, 0.6184], ["Se", "3a", 0, 0, 0.1207]], "relaxed_in": "r²SCAN+rVV10", "starting_structure": "a calculated one from the Alexandria database"}, "ground_state": {"method": "r²SCAN+rVV10", "program": "dft", "energy_above_hull_meV_per_atom": 19, "band_gap_eV": 0.62, "band_gap_with_spin_orbit_eV": 0.37, "magnetic_order": "none"}, "run_times": {"this_property": ["HSE06 single point with band energies (4 atoms, 108 k-points, bands at 1 k-point): 22 s on 16 vCPUs (AMD EPYC).", "HSE06 single point (4 atoms, 32 k-points): 6 s on 16 vCPUs (AMD EPYC).", "HSE06+SOC single point (4 atoms, 32 k-points): 24 s on 16 vCPUs (AMD EPYC).", "Together these used 14 vCPU-minutes."]}}